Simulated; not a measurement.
{"material": "amorphous Ni₆₀Hf₃₁Ta₉", "nominal_atomic_percent": {"Hf": 31.0, "Ni": 60.0, "Ta": 9.0}, "how_its_cells_were_made": "The learned potential PET-MAD-S 1.6 cooled 6 melts of about 99 atoms (starting temperature 2200 to 2400 K) at 17 to 19 K/ps, with its pressure corrected to DFT's, to 45% of their starting temperature, and then to 300 K in a few ps. VASP, in r²SCAN at one k-point, without spin, then relaxed each glass's atoms and volume at 0 K. So fast a quench leaves more disorder than a real glass has, and the composition may really crystallise or unmix.", "cell": "Number 1 of 6. One cell's values scatter about the glass's.", "atoms_in_the_cell": {"Hf": 30, "Ni": 58, "Ta": 8}, "structure": {"method": "A learned potential's quench, relaxed in r²SCAN by VASP.", "cubic_cell_side_angstrom": 11.146, "positions_angstrom": {"Hf": [[5.79, 9.2, 2.22], [8.19, 9.42, 6.64], [5.07, 5.1, 5.1], [0.08, 5.08, 5.31], [7.75, 2.8, 8.97], [9.16, 8.8, 3.64], [6.7, 7.79, 10.58], [4.08, 0.61, 9.94], [7.62, 4.7, 0.45], [6.91, 2.34, 5.6], [1.3, 8.08, 7.85], [8.06, 6.06, 6.0], [10.6, 0.11, 10.15], [4.49, 3.66, 9.47], [2.51, 7.81, 2.77], [9.27, 5.7, 3.06], [2.59, 5.08, 7.16], [3.68, 1.22, 4.82], [4.49, 1.12, 1.75], [10.31, 4.41, 9.65], [2.89, 3.72, 2.9], [0.44, 2.53, 1.01], [2.55, 1.83, 7.55], [2.08, 8.92, 10.9], [2.5, 5.53, 0.41], [11.13, 10.05, 5.47], [4.24, 9.49, 5.32], [5.28, 6.13, 2.09], [9.45, 7.29, 8.57], [4.26, 8.86, 8.6]], "Ni": [[9.05, 3.57, 4.63], [3.19, 6.56, 9.26], [8.28, 0.57, 7.76], [5.03, 9.88, 11.07], [4.27, 11.09, 7.44], [0.66, 6.54, 10.05], [10.1, 2.11, 8.77], [4.47, 3.16, 6.58], [0.13, 7.41, 3.87], [4.54, 7.39, 4.18], [2.17, 10.39, 6.56], [7.02, 4.48, 3.22], [5.93, 0.45, 3.89], [3.01, 2.73, 0.26], [6.77, 9.46, 4.51], [1.35, 1.99, 9.7], [10.46, 9.7, 7.95], [9.03, 2.54, 11.14], [2.6, 5.85, 4.57], [1.05, 1.32, 5.22], [9.47, 0.64, 1.25], [3.65, 7.25, 6.62], [8.51, 9.64, 9.43], [5.2, 5.74, 10.62], [6.95, 7.06, 3.97], [1.88, 1.16, 2.72], [6.0, 7.72, 6.08], [1.0, 5.42, 2.65], [9.38, 3.23, 2.3], [0.14, 5.72, 7.72], [10.51, 4.89, 0.92], [1.92, 0.41, 0.31], [2.1, 10.29, 4.05], [5.05, 3.78, 1.31], [6.15, 2.28, 10.94], [3.23, 10.1, 1.86], [8.35, 0.2, 4.94], [6.3, 10.36, 8.72], [0.39, 3.13, 3.68], [1.8, 4.31, 9.44], [9.17, 4.15, 7.21], [10.3, 7.63, 6.11], [6.98, 8.0, 8.19], [1.83, 8.12, 5.36], [7.77, 10.77, 2.58], [0.34, 0.65, 7.58], [10.76, 8.72, 10.28], [4.14, 7.71, 0.47], [6.53, 4.19, 7.28], [7.63, 5.51, 9.13], [0.52, 3.31, 7.34], [6.24, 11.12, 6.3], [5.26, 2.89, 3.66], [1.94, 10.61, 8.98], [7.77, 7.25, 1.74], [5.76, 1.65, 8.14], [9.2, 6.67, 10.96], [2.27, 3.4, 5.32]], "Ta": [[0.44, 10.13, 1.99], [11.06, 7.38, 1.33], [9.9, 1.89, 6.24], [5.44, 6.17, 8.01], [7.18, 0.15, 10.88], [7.26, 2.11, 2.22], [8.94, 9.31, 0.79], [10.21, 1.01, 3.48]]}}, "density": {"method": "The volume that VASP's r²SCAN gave after the learned potential's quench.", "known_error": "Against 31 measured amorphous metals it was 3% high on average, and its root-mean-square error in a change was 9%.", "g_per_cm3": 12.2}, "resistivity": {"method": "Calculated by the Kubo–Greenwood formula, in r²SCAN without spin, by our plane-wave PAW DFT code, at 500 eV on a shifted 3×3×3 mesh. The formula's delta function is broadened to a half-width of 0.1 eV at 1/e of its height. The conductivity is averaged over the axes. The structure is VASP's relaxed one, with no thermal motion, so the temperature enters only by the Fermi function. Spin–orbit coupling, localisation beyond the cell, and a real sample's impurities, voids and surfaces are left out.", "known_error": "It narrowly missed our bar on 93 measured amorphous metals with under 40% of Mn, Fe and Co. It was about 10% low on average, and the root-mean-square error of the logarithm was 26% (32% among films), against 53% for one constant. By a split made afterwards, the 71 that are based on transition metals give 21% against 28%, with 83% of clearly different pairs in the right order, where our bar is 85%. All ten that measure over 300 µΩ cm came out at 0.4 to 0.7 of that. Only one of the 93 held nitrogen, and none was a boride or phosphide of an early transition metal.", "at_300_k_microohm_cm": 191.0, "at_other_broadenings_microohm_cm": {"0.05 eV": 196.0, "0.2 eV": 176.0, "0.4 eV": 173.0}, "notes_on_the_results": {"cautions": ["Among the checked alloys that were calculated at 100 to 200 µΩ cm, one constant did as well as this method (22%), so a small difference from another such alloy may not be real."]}}, "density_of_states": {"method": "Our sums over the same levels, in r²SCAN without spin, by our plane-wave PAW DFT code, each broadened by exp(−x²/s²) with s = 0.15 eV, and counting both spins.", "known_error": "It wasn't checked against measurements. A measured Sommerfeld coefficient is larger than the bare one, by the electrons' coupling to vibrations and spins.", "at_the_fermi_level_per_ev_and_atom": 0.68}, "run_times": ["r²SCAN ground state and Kubo–Greenwood sums in our DFT code (96 atoms): 470 s on 16 vCPUs (AMD EPYC)."]}